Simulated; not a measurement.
{"formula": "Ca2GaSn2", "space_group": "P4/mbm", "property": "orbital make-up of the electronic states", "method": {"name": "r²SCAN, with Löwdin's projections of the states", "program": "our DFT code", "known_error": "In our tests on 61 crystals, our DFT code and VASP agreed within 0.05 eV on a centre and 1 point on a share nine times in ten, but another choice of orbitals often changes a share by 10 to 60% of itself, and typically moves a centre by 0.1 eV, or by 0.3 for an early metal's d and 0.7 for a metal's p."}, "notes": ["Our DFT code projects the states on free atoms' orbitals, made orthogonal by Löwdin's method, and our own script averages over energy, so counts and shares are approximate.", "A shell's centre is the mean energy of the middle 80% of its filled states, over all its element's atoms, and its marks are the means around their 10% and 90% points. Its count includes its share of the bonds, so a formally empty shell has one too.", "Energies are from the Fermi level, and states are counted down to −17 eV. A shell may have gaps between its marks, so its centre is a mean and needn't be a level. Weight in a distant band can pull a mark far out, and the centre too.", "Densities of states are of both spins, and are converged to about 5%, except beside narrow peaks and in dips. Those at the Fermi level are averaged over about 0.1 eV, so beside a steep edge they take in its tail.", "The rest of the states lies in shells that aren't named, such as most elements' outer s, or in no orbital, as between the atoms. Most metals' empty p shells aren't projected on, so their neighbours' counts and shares take in part of that weight.", "The empty d shell of Ca is projected on for the shares, and not for the counts.", "The d shell of Ca is wide enough to take in part of the neighbours' states, so its weight at the Fermi level can be too high.", "These states are calculated without spin–orbit coupling, which would split Sn 5p."], "structure": {"cell": {"a": 7.522, "c": 4.807}, "sites": [["Ca", "4g", 0.1695, 0.6695, 0], ["Ga", "2b", 0, 0, 0.5], ["Sn", "4h", 0.3622, 0.8622, 0.5]], "relaxed_in": "r²SCAN", "starting_structure": "a calculated one from the Alexandria database"}, "values": {"filled_shells": {"Ga 4s": {"electrons_per_atom": 1.4, "centre_eV": -5.98, "lower_mark_eV": -9.0, "upper_mark_eV": -1.8}, "Ga 4p": {"electrons_per_atom": 2.4, "centre_eV": -2.64, "lower_mark_eV": -7.6, "upper_mark_eV": -0.4}, "Sn 5s": {"electrons_per_atom": 1.5, "centre_eV": -7.35, "lower_mark_eV": -9.4, "upper_mark_eV": -3.1}, "Sn 5p": {"electrons_per_atom": 3.3, "centre_eV": -2.39, "lower_mark_eV": -6.0, "upper_mark_eV": -0.7}}, "states_at_the_fermi_level_per_eV_per_atom": 0.43, "mean_states_per_eV_per_atom_in_ranges_from_the_fermi_level": {"−1.5 to 0 eV": 0.46, "−0.3 to 0 eV": 0.43, "0 to 0.3 eV": 0.4, "0 to 1.5 eV": 0.42}, "shares_at_the_fermi_level_percent": {"Ca 3d": 34, "Sn 5p": 32, "Ga 4p": 17, "Ga 4s": 7, "Sn 5s": 4, "the rest": 5}, "states_at_the_fermi_level_per_eV_per_atom_of_its_element": {"Ca 3d": 0.37, "Ga 4s": 0.16, "Ga 4p": 0.38, "Sn 5s": 0.047, "Sn 5p": 0.35}}, "ground_state": {"method": "r²SCAN", "program": "our DFT code", "energy_above_hull_meV_per_atom": 138, "magnetic_order": "none"}, "notes_on_the_results": {"notes": ["Within 1.5 eV of the Fermi level the density of states, per eV and atom and averaged over about 0.1 eV, is highest (0.72) at the lower end of that range. Within 1.5 eV of the Fermi level it is lowest (0.31) at +1.25 eV."]}, "run_times": {"this_property": ["Our DFT code, r²SCAN single point with density of states, 2 runs (10 atoms, 200 k-points, 1,134-point k-mesh for the density of states): 31 to 44 s each on 16 vCPUs (Intel Xeon).", "Of these, the runs added for the analysis of the shells (methods run: r²SCAN) used 12 vCPU-minutes.", "Of these, the runs added for the analysis of the Fermi level (methods run: r²SCAN) used 8.3 vCPU-minutes.", "A calculation may also rest on runs that weren't added for it."]}}